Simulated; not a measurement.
{"formula": "TlV(SO4)2", "space_group": "R-3", "property": "effective masses", "method": {"name": "r²SCAN+U without spin–orbit coupling or phonons, as the bare bands' conductivity masses, averaged over each edge's carriers at 300 K", "program": "The DFT code and BoltzTraP2 26.3.1"}, "notes": ["A carrier's mass is the harmonic mean over directions.", "The distance to the next band is the least at one k-point, among the states within 0.1 eV of the edge.", "A density-of-states mass is that of one band with both spins which would hold as many carriers.", "The moments are held in their order, which a real crystal may have lost at 300 K. Another order, even of nearly the same energy, can halve or double a heavy mass.", "Values are capped at 50 mₑ. A heavier mass is only rough, and the interpolation's noise can make it far too light.", "These masses can depend strongly on the U, and with the same U two codes differed by a quarter in one of our tests. Real carriers in such a crystal may hop as small polarons, which are left out.", "Coordinates of k are in the reciprocal axes of the conventional cell.", "The remaining notes are on the crystal's structure and ground state.", "In our tests on oxides, the gap in r²SCAN with a U missed measured ones by 0.5 eV on average, and was about as often too wide as too narrow.", "r²SCAN+U can choose the wrong magnetic order, or give one to a crystal that really has none."], "caution": "Some of these results are doubtful; see the notes after them.", "values": {"electron_mass_mₑ": 10, "electron_masses_by_direction_mₑ": {"in the ab plane": 6.8, "along c": "over 50"}, "electron_density_of_states_mass_mₑ": 5.5, "effective_density_of_conduction_states_at_300_K_per_cm3": 3.2e+20, "conduction_bottom_at": "zone-boundary point k = (0, 0, 1.5)", "distance_to_the_next_conduction_band_of_its_spin_eV": 1.96, "distance_to_the_conduction_bottom_of_the_other_spin_eV": 1.3, "hole_mass_mₑ": 6.2, "hole_masses_by_direction_mₑ": {"in the ab plane": 4.2, "along c": "over 50"}, "hole_density_of_states_mass_mₑ": 8.2, "effective_density_of_valence_states_at_300_K_per_cm3": 5.9e+20, "valence_top_at": "zone-boundary point k = (0, 0.5, 1)", "distance_to_the_next_valence_band_of_its_spin_eV": 0.1, "distance_to_the_valence_top_of_the_other_spin_eV": 1.12}, "structure": {"cell": {"a": 4.839, "c": 24.773}, "sites": [["Tl", "3a", 0, 0, 0], ["V", "3b", 0, 0, 0.5], ["S", "6c", 0, 0, 0.2345], ["O", "6c", 0, 0, 0.2933], ["O", "18f", 0.0289, 0.3949, 0.881]], "relaxed_in": "r²SCAN+U (U = 1 eV on V)", "starting_structure": "a calculated one from the Alexandria database"}, "ground_state": {"method": "r²SCAN+U", "program": "dft", "energy_above_hull_meV_per_atom": 0, "magnetic_order": "ferromagnetic", "kind_of_order_is_decided_in_this_method": false}, "notes_on_the_results": {"notes": ["Electrons, whose edge lies at the zone-boundary point k = (0, 0, 1.5): 6.76 mₑ in the ab plane and 1700 along c, with a harmonic mean of 10.1. Their density-of-states mass, that of one band with both spins which would hold as many carriers as all their valleys do, is 5.51 mₑ. At the edge's own wavevector, the next band of its spin lies 2.20 eV higher. Among the states within 0.1 eV of the edge, that vertical distance falls to about 1.96 eV. The other spin's edge lies about 1.30 eV higher.", "Holes, whose edge lies at the zone-boundary point k = (0, 0.5, 1): 4.16 mₑ in the ab plane and 190 along c, with a harmonic mean of 6.17. Their density-of-states mass, that of one band with both spins which would hold as many carriers as all their valleys do, is 8.17 mₑ. At the edge's own wavevector, the next band of its spin lies 0.39 eV lower. Among the states within 0.1 eV of the edge, that vertical distance falls to about 0.10 eV. The other spin's edge lies about 1.12 eV lower.", "The gap of these bands, 1.65 eV, is well under HSE06's, 3.32, but HSE06 can overstate the gaps of such compounds, so either may be the nearer.", "The remaining notes are on the crystal's structure and ground state.", "The magnetic order is undecided, since the lowest states are too close to rank with confidence."], "on_the_method": {"known_error": "We have no test on magnets or on bands as narrow as its electrons' and holes', whose masses depend strongly on the functional and the U, and whose real carriers often hop as small polarons."}}, "run_times": {"this_property": ["r²SCAN+U single point with band energies, 5 runs (12 atoms, 256 k-points, spin-polarised): from 9 s (bands at 68 k-points) to 21 s (bands at 320 k-points) on 16 vCPUs (AMD EPYC), summing to 69 s.", "BoltzTraP2, band interpolation and Boltzmann transport (12 atoms, 3 bands, 365 irreducible k-points): 6 s on 4 vCPUs (Intel Xeon).", "Together these used 19 vCPU-minutes."]}}